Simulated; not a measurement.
{"formula": "Li3CeY2Te6", "space_group": "C2/m", "property": "Bader charges", "method": {"name": "r²SCAN+rVV10, with Bader's analysis of the density", "program": "our DFT code", "known_error": "In our tests on over 100 crystals, our DFT code's and VASP's mean charges of an element differed by 0.01 e in the median, and by about 0.3 e at most, in perchlorates, where our DFT code's match a calculation with all the electrons."}, "notes": ["A Bader charge is not an oxidation state: in a salt it's usually smaller, and in an alloy it also counts how the atoms share the space.", "Our own script averages the atoms' charges, and gives any maximum of the density on a bond between two like atoms of a non-metal or metalloid to those atoms.", "The values leave out spin–orbit coupling.", "The remaining notes are on the crystal's structure and ground state.", "r²SCAN leaves the 4f electron of trivalent Ce at the Fermi level, which can make an insulator a metal. A partly filled 4f shell has several states in r²SCAN, and a calculation can end in one that is up to 0.1 eV per atom above the lowest.", "Beside the open 4f shell of trivalent Ce, Eu or Yb, the gap in r²SCAN+rVV10 usually opens at the 4f levels, and was 4 to 8 times too narrow in our tests on five oxides.", "r²SCAN+rVV10 can choose the wrong magnetic order, or give one to a crystal that really has none."], "caution": "The crystal's structure or ground state is in some doubt; see the notes after the results.", "structure": {"cell": {"a": 7.589, "b": 13.146, "c": 7.467, "beta": 109.81}, "sites": [["Li", "2a", 0, 0, 0], ["Li", "4g", 0, 0.3337, 0], ["Ce", "2d", 0, 0.5, 0.5], ["Y", "4h", 0, 0.1668, 0.5], ["Te", "4i", 0.2436, 0, 0.7582], ["Te", "8j", 0.243, 0.1712, 0.2428]], "relaxed_in": "r²SCAN+rVV10", "starting_structure": "a calculated one from the Alexandria database"}, "values": {"mean_charges_e": {"Li": 0.91, "Ce": 1.69, "Y": 1.87, "Te": -1.36}, "mean_basin_volumes_Å3": {"Li": 4.3, "Ce": 22.2, "Y": 16.4, "Te": 47.1}}, "ground_state": {"method": "r²SCAN+rVV10", "program": "our DFT code", "energy_above_hull_meV_per_atom": 7, "magnetic_order": "ferromagnetic", "kind_of_order_is_decided_in_this_method": false}, "notes_on_the_results": {"notes": ["The remaining notes are on the crystal's structure and ground state.", "The magnetic order is undecided, since the lowest states are too close to rank with confidence. The spins lie 7.5 Å or more apart and hardly couple, so they would be paramagnetic at all but the lowest temperatures."]}, "run_times": {"this_property": ["Our DFT code, r²SCAN+rVV10 single point with Bader charges (12 atoms, 120 k-points, spin-polarised): 62 s on 16 vCPUs (Intel Xeon)."]}}